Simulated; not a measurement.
{"formula": "CaAg2GeS4", "space_group": "I222", "property": "point defect", "of": {"defect": "S vacancy"}, "method": {"name": "r²SCAN supercell at one k-point, searched from several starting structures in PBEsol, corrected for its size, and set against HSE06's band edges", "program": "VASP 6.6.1, with our DFT code for the band edges and the permittivity, and pydefect 0.10.1 for the correction", "known_error": "Seven anion vacancies' levels were 0.6 eV from measured ones on average; formation energies were 0.5 eV off for Schottky and Frenkel pairs, nearly all in halides, and a like calculation of neutral oxygen vacancies was 0.8 eV off."}, "notes": ["Charges from +2 to 0 were calculated, in a supercell of 48 atoms whose images lie 10.1 Å apart. There, at one mean-value k-point, away from Γ, VASP relaxed six defect structures with PBEsol, and then, with r²SCAN, the best at each charge that the defect held. A relaxation stops, often at its first step in the second functional, once it is predicted to gain under 4 meV more in the first or 8 meV in the second, and that gain is counted. One that runs out of steps may have up to 50 meV left. The size correction (after Kumagai and Oba) uses a static permittivity of 10 to 20 by axis.", "The remaining notes are on the crystal's structure and ground state.", "r²SCAN puts Cu's and Ag's filled d levels too high, so such a compound's gap is typically 0.6 to 1.1 eV too narrow, and can close."], "caution": "Some of these results are doubtful; see the notes after them.", "values": {"stable_charges": null, "transition_levels": null, "formation_energy_with_fermi_level_at_valence_band_top_eV": null, "formation_energy_with_fermi_level_in_mid_gap_eV": null}, "structure": {"cell": {"a": 6.842, "b": 7.147, "c": 7.164}, "sites": [["Ag", "4g", 0, 0.2914, 0], ["Ca", "2b", 0.5, 0, 0], ["Ge", "2c", 0, 0, 0.5], ["S", "8k", 0.1866, 0.1817, 0.3225]], "relaxed_in": "r²SCAN", "starting_structure": "a calculated one, made by putting other elements into a structure from the Materials Project or the Crystallography Open Database and relaxing it with the learned potential PET-OMat"}, "ground_state": {"method": "r²SCAN", "program": "our DFT code", "energy_above_hull_meV_per_atom": 33, "magnetic_order": "none"}, "notes_on_the_results": {"notes": ["The band edges are HSE06's, by our DFT code, 1.2 eV apart. Aligned by the mean electrostatic potential, HSE06's valence-band top lies 0.42 eV below r²SCAN's, and its conduction-band bottom 0.16 eV above r²SCAN's, whose gap is 0.66 eV with the supercell's settings. Unless it is said below, a deep level stays put while those edges move, so its depth changes by that edge's shift.", "The defect's levels aren't settled, since the perfect crystal itself gains by the distortion that the defect sets off.", "What follows is what came out all the same, and none of it is settled. Started from the distortion around one of the defect's states, the perfect supercell falls by 0.17 eV in PBEsol, and each state's energy may hold a gain of that kind. The states that are counted give no level in the gap.", "At a charge of 0, its nearest Ge (at first 2.22 Å away) moves about 0.4 Å inwards, and its nearest Ag (at first 2.50 Å away) moves about 0.1 Å outwards.", "Formation energy, not settled: 0.94 eV with the Fermi level in mid-gap (0.94 eV at the valence-band top and 0.94 eV at the conduction-band bottom), under the conditions of growth that favour the defect most, with a chemical potential, counted from the element at 0 K, of −0.52 eV for S, in equilibrium with elemental Ag, solid Ag₁₀Ge₃S₁₁ (structure by analogy) and solid Ag₈GeS₆ from the Materials Project. Under the conditions that favour it least, it costs 0.52 eV more. These energies put the crystal 33 meV per atom above its competing phases of other formulas, so it is taken as level with them, which narrows the chemical potentials' range or fixes them.", "No run was made at a negative charge, since the search stops where PBEsol shows no level of the defect's own for more electrons, so such a state isn't ruled out."]}, "run_times": {"this_property": ["Our DFT code, r²SCAN single point (8 atoms, 4×4×4 k-mesh): 6 s on 4 vCPUs (Intel Xeon 6975P-C).", "Our DFT code, HSE06 single point (8 atoms, 108 k-points): 36 s on 16 vCPUs (Intel Xeon).", "Our DFT code, r²SCAN single point with band energies (8 atoms, 108 k-points, bands at 4 k-points): 11 s on 4 vCPUs (Intel Xeon).", "Our DFT code, r²SCAN DFPT Γ-point phonons, permittivity and Born charges with their ground state (8 atoms, 5×5×5 k-mesh, further k-points of its own for the field's response): 30 s on 16 vCPUs (AMD EPYC).", "pydefect, finite-size charge corrections, 3 runs: 2 to 3 s each on 4 vCPUs (Intel Xeon), summing to 7 s.", "Its runs, timed or not, include those on the perfect crystal, and any on an element, but not those behind its hull of competing phases."]}}